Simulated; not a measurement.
{"formula": "ScPd2Au", "space_group": "Pmmn", "property": "orbital make-up of the electronic states", "method": {"name": "r²SCAN, with Löwdin's projections of the states", "program": "our DFT code", "known_error": "In our tests on 61 crystals, our DFT code and VASP agreed within 0.05 eV on a centre and 1 point on a share nine times in ten, but another choice of orbitals often changes a share by 10 to 60% of itself, and typically moves a centre by 0.1 eV, or by 0.3 for an early metal's d and 0.7 for a metal's p."}, "notes": ["Our DFT code projects the states on free atoms' orbitals, made orthogonal by Löwdin's method, and our own script averages over energy, so counts and shares are approximate.", "A shell's centre is the mean energy of the middle 80% of its filled states, over all its element's atoms, and its marks are the means around their 10% and 90% points. Its count includes its share of the bonds, so a formally empty shell has one too.", "Energies are from the Fermi level, and states are counted down to −12 eV, or −17 for Sc 3d. A shell may have gaps between its marks, so its centre is a mean and needn't be a level. Weight in a distant band can pull a mark far out, and the centre too.", "Densities of states are of both spins, and are converged to about 5%, except beside narrow peaks and in dips. Those at the Fermi level are averaged over about 0.1 eV, so beside a steep edge they take in its tail.", "The d shell of Sc is wide enough to take in part of the neighbours' states, so its weight in the filled states and at the Fermi level can be too high.", "These states are calculated without spin–orbit coupling, which would split Au 5d."], "caution": "Some of these results are doubtful; see the notes after them.", "values": {"filled_shells": {"Sc 3d": {"electrons_per_atom": 1.7, "centre_eV": -2.8, "lower_mark_eV": -5.7, "upper_mark_eV": -0.4}, "Pd 4d": {"electrons_per_atom": 9.4, "centre_eV": -2.93, "lower_mark_eV": -5.1, "upper_mark_eV": -1.5}, "Au 5d": {"electrons_per_atom": 9.6, "centre_eV": -4.93, "lower_mark_eV": -5.8, "upper_mark_eV": -2.4}}, "states_at_the_fermi_level_per_eV_per_atom": 0.39, "mean_states_per_eV_per_atom_in_ranges_from_the_fermi_level": {"−1.5 to 0 eV": 0.55, "−0.3 to 0 eV": 0.37, "0 to 0.3 eV": 0.4, "0 to 1.5 eV": 0.53}, "shares_at_the_fermi_level_percent": {"Sc 3d": 35, "Pd 4d": 19, "Au 5d": 6, "the rest": 40}, "states_at_the_fermi_level_per_eV_per_atom_of_its_element": {"Sc 3d": 0.55, "Pd 4d": 0.15, "Au 5d": 0.089}}, "structure": {"origin_choice": 2, "cell": {"a": 4.628, "b": 5.758, "c": 4.95}, "sites": [["Sc", "2a", 0.25, 0.25, 0.1735], ["Pd", "4e", 0.25, 0.0012, 0.6737], ["Au", "2b", 0.25, 0.75, 0.1826]], "relaxed_in": "r²SCAN", "starting_structure": "a calculated one, made by putting other elements into a structure from the Materials Project or the Crystallography Open Database and relaxing it with the learned potential PET-OMat"}, "ground_state": {"method": "r²SCAN", "program": "our DFT code", "energy_above_hull_meV_per_atom": 54, "magnetic_order": "none"}, "notes_on_the_results": {"notes": ["Within 1.5 eV of the Fermi level the density of states, per eV and atom and averaged over about 0.1 eV, is highest (1.06) at the lower end of that range. Within 1.5 eV of the Fermi level it is lowest (0.31) at −0.55 eV.", "The rest of the states lies in shells that aren't named, such as most elements' outer s, or in no orbital, as between the atoms. At the Fermi level it is so large that the named shells are a poor description. Most metals' empty p shells aren't projected on, so their neighbours' counts and shares take in part of that weight.", "The remaining notes are on the crystal's structure and ground state.", "The crystal lies 54 meV per atom above another structure of this formula, one from OQMD in space group P4/mmm."]}, "run_times": {"this_property": ["Our DFT code, r²SCAN single point with density of states (8 atoms, 336 k-points, 2,184-point k-mesh for the density of states): 23 s on 16 vCPUs (AMD EPYC)."]}}